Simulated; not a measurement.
{"series": "on several surfaces: AlH₃(NEtMe₂) binds at X–H and loses H as H₂", "what_changes": "the surface", "about": "These values are gathered from the members' own records, and the series may have further members that aren't given here. A pair of members is compared in the methods that have both. The methods disagree on it if two put it in opposite orders, each by more than any stated margin, and it's otherwise too close to tell if one is within that margin. Signs are counted likewise. A percentage is null where the mean size is within the margin. Agreement between methods doesn't show that they're right.", "quantities": [{"quantity": "the barrier from the lowest earlier minimum on the surface to the saddle, in eV", "methods_and_checks": [{"for": ["AlN(10-10), with one NH₂ on each top Al and one H on each top N"], "about": "Plane-wave PAW DFT on slabs in VASP 6.6.1, with no zero-point terms. A learned potential proposed the structures, r²SCAN+rVV10 converged them, and any other method is a single point on those. This sort of step missed our check against measurements. Against 4 measured apparent activation energies, of silanes with silica's OH and of water with Al–CH₃, with zero-point terms added, r²SCAN+rVV10 was off by 0.27 eV on average (31% of their mean size), and too low in 2. On the same structures the error was 0.26 eV (30%) in HSE06-D3(BJ), 0.28 eV (33%) in rev-vdW-DF2, 0.48 eV (56%) in RPBE. Of 5 differences over 0.3 eV between those cases, r²SCAN+rVV10 had the right sign in 3, and was off by 0.45 eV (55%) on average. One reference was measured in supercritical CO₂, and one is our slope through two measured rates. No barrier of a metal precursor, or on a nitride, was checked. As a rough test of energies, one molecule's ligand exchanges in r²SCAN+rVV10 released this share of a whole cycle's measured heat, which includes the film's condensation: 72% for Al₂O₃. These checks, and any counts of repeated searches, are from calculations in our DFT code, another code. On our DFT code's structures for 81 cases, VASP's barriers and energies differed from that code's by a mean 0.016 eV in r²SCAN+rVV10 (1.4% of their mean size), by 0.009 eV or less in HSE06-D3(BJ) and RPBE (under 1%), and by 0.031 eV in rev-vdW-DF2 (3%). In the 38 quickest of 64 cases that were repeated whole, r²SCAN+rVV10's values differed by a median 0.013 eV (1%). But three of those searches ended with another path or site, and had values up to fourfold, or 1.5 eV, apart. RPBE has no dispersion term, so can put a state that dispersion binds, as it does a large adsorbed molecule, far too high. The methods' agreement is therefore also counted without it."}, {"for": ["Si(100)-(2×1), with one H on each dimer atom"], "about": "Plane-wave PAW DFT on slabs in VASP 6.6.1, with no zero-point terms. A learned potential proposed the structures, r²SCAN+rVV10 converged them, and any other method is a single point on those. This sort of step hasn't been checked against measurements. Where 17 of our saddles' energies from the gas were set against experiments, mostly for small molecules on silicon and metals, r²SCAN+rVV10 was off by 0.38 eV on average (70% of their mean size), and too low in 16. On the same structures the error was 0.30 eV (55%) in rev-vdW-DF2, 0.28 eV (51%) in RPBE. These checks, and any counts of repeated searches, are from calculations in our DFT code, another code. On our DFT code's structures for 81 cases, VASP's barriers and energies differed from that code's by a mean 0.016 eV in r²SCAN+rVV10 (1.4% of their mean size), by 0.009 eV or less in HSE06-D3(BJ) and RPBE (under 1%), and by 0.031 eV in rev-vdW-DF2 (3%). In the 38 quickest of 64 cases that were repeated whole, r²SCAN+rVV10's values differed by a median 0.013 eV (1%). But three of those searches ended with another path or site, and had values up to fourfold, or 1.5 eV, apart. RPBE has no dispersion term, so can put a state that dispersion binds, as it does a large adsorbed molecule, far too high. The methods' agreement is therefore also counted without it. A value “on a cluster” is a hybrid's on the slab, corrected to the named method on a cluster that is cut from it, and so isn't independent of that hybrid's."}, {"for": ["α-cristobalite SiO₂(101) with 4.9 single silanols per nm²", "β-Si₃N₄(0001) with 6.0 NH₂ and 6.0 NH per nm²"], "about": "Plane-wave PAW DFT on slabs in VASP 6.6.1, with no zero-point terms. A learned potential proposed the structures, r²SCAN+rVV10 converged them, and any other method is a single point on those. This sort of step missed our check against measurements. Against 4 measured apparent activation energies, of silanes with silica's OH and of water with Al–CH₃, with zero-point terms added, r²SCAN+rVV10 was off by 0.27 eV on average (31% of their mean size), and too low in 2. On the same structures the error was 0.26 eV (30%) in HSE06-D3(BJ), 0.28 eV (33%) in rev-vdW-DF2, 0.48 eV (56%) in RPBE. Of 5 differences over 0.3 eV between those cases, r²SCAN+rVV10 had the right sign in 3, and was off by 0.45 eV (55%) on average. One reference was measured in supercritical CO₂, and one is our slope through two measured rates. No barrier of a metal precursor, or on a nitride, was checked. As a rough test of energies, one molecule's ligand exchanges in r²SCAN+rVV10 released this share of a whole cycle's measured heat, which includes the film's condensation: 72% for Al₂O₃. These checks, and any counts of repeated searches, are from calculations in our DFT code, another code. On our DFT code's structures for 81 cases, VASP's barriers and energies differed from that code's by a mean 0.016 eV in r²SCAN+rVV10 (1.4% of their mean size), by 0.009 eV or less in HSE06-D3(BJ) and RPBE (under 1%), and by 0.031 eV in rev-vdW-DF2 (3%). In the 38 quickest of 64 cases that were repeated whole, r²SCAN+rVV10's values differed by a median 0.013 eV (1%). But three of those searches ended with another path or site, and had values up to fourfold, or 1.5 eV, apart. RPBE has no dispersion term, so can put a state that dispersion binds, as it does a large adsorbed molecule, far too high. The methods' agreement is therefore also counted without it. A value “on a cluster” is a hybrid's on the slab, corrected to the named method on a cluster that is cut from it, and so isn't independent of that hybrid's."}], "members": [{"member": "AlN(10-10), with one NH₂ on each top Al and one H on each top N", "note": "Its own record lists a doubt.", "r²SCAN+rVV10": 0.82, "HSE06-D3(BJ)": 0.91, "rev-vdW-DF2": 0.85, "RPBE": 1.06}, {"member": "Si(100)-(2×1), with one H on each dimer atom", "r²SCAN+rVV10": 1.15, "CCSD(T) on a cluster": 1.48, "HSE06-D3(BJ)": 1.18, "rev-vdW-DF2": 1.13, "RPBE": 1.11, "ωB97M-V on a cluster": 1.49}, {"member": "α-cristobalite SiO₂(101) with 4.9 single silanols per nm²", "r²SCAN+rVV10": 0.48, "CCSD(T) on a cluster": 0.57, "HSE06-D3(BJ)": 0.51, "rev-vdW-DF2": 0.49, "RPBE": 0.66, "ωB97M-V on a cluster": 0.54}, {"member": "β-Si₃N₄(0001) with 6.0 NH₂ and 6.0 NH per nm²", "note": "Its own record lists a doubt.", "r²SCAN+rVV10": 1.08, "CCSD(T) on a cluster": 1.21, "HSE06-D3(BJ)": 1.1, "rev-vdW-DF2": 1.05, "RPBE": 1.29, "ωB97M-V on a cluster": 1.18}], "agreement": {"margin": 0.03, "all methods but RPBE and CCSD(T) on a cluster and ωB97M-V on a cluster": {"on_each_member's_sign": {"agree": 4, "disagree": 0}, "on_each_pair's_order": {"agree": 6, "disagree": 0}}, "all methods": {"on_each_member's_sign": {"agree": 4, "disagree": 0}, "on_each_pair's_order": {"agree": 5, "disagree": 1}}, "HSE06-D3(BJ) against r²SCAN+rVV10": {"on_each_member's_sign": {"agree": 4, "disagree": 0}, "on_each_pair's_order": {"agree": 6, "disagree": 0}, "mean_difference": 0.0425, "mean_absolute_difference_as_percent_of_the_mean_size": 4.8, "mean_absolute_difference_in_changes_between_members_as_percent_of_their_mean_size": 9.3}, "rev-vdW-DF2 against r²SCAN+rVV10": {"on_each_member's_sign": {"agree": 4, "disagree": 0}, "on_each_pair's_order": {"agree": 6, "disagree": 0}, "mean_difference": -0.0025, "mean_absolute_difference_as_percent_of_the_mean_size": 2.5, "mean_absolute_difference_in_changes_between_members_as_percent_of_their_mean_size": 9.3}, "RPBE against r²SCAN+rVV10": {"on_each_member's_sign": {"agree": 4, "disagree": 0}, "on_each_pair's_order": {"agree": 5, "disagree": 1}, "mean_difference": 0.148, "mean_absolute_difference_as_percent_of_the_mean_size": 19.0, "mean_absolute_difference_in_changes_between_members_as_percent_of_their_mean_size": 38.3}, "CCSD(T) on a cluster against r²SCAN+rVV10": {"on_each_member's_sign": {"agree": 3, "disagree": 0}, "on_each_pair's_order": {"agree": 3, "disagree": 0}, "mean_difference": 0.183, "mean_absolute_difference_as_percent_of_the_mean_size": 20.3, "mean_absolute_difference_in_changes_between_members_as_percent_of_their_mean_size": 35.8}, "ωB97M-V on a cluster against r²SCAN+rVV10": {"on_each_member's_sign": {"agree": 3, "disagree": 0}, "on_each_pair's_order": {"agree": 3, "disagree": 0}, "mean_difference": 0.167, "mean_absolute_difference_as_percent_of_the_mean_size": 18.5, "mean_absolute_difference_in_changes_between_members_as_percent_of_their_mean_size": 41.8}}}, {"quantity": "the largest rise on the whole way from the reactants to the products, any desorption included, in eV", "methods_and_checks": [{"for": ["AlN(10-10), with one NH₂ on each top Al and one H on each top N"], "about": "Plane-wave PAW DFT on slabs in VASP 6.6.1, with no zero-point terms. A learned potential proposed the structures, r²SCAN+rVV10 converged them, and any other method is a single point on those. This sort of step missed our check against measurements. Against 4 measured apparent activation energies, of silanes with silica's OH and of water with Al–CH₃, with zero-point terms added, r²SCAN+rVV10 was off by 0.27 eV on average (31% of their mean size), and too low in 2. On the same structures the error was 0.26 eV (30%) in HSE06-D3(BJ), 0.28 eV (33%) in rev-vdW-DF2, 0.48 eV (56%) in RPBE. Of 5 differences over 0.3 eV between those cases, r²SCAN+rVV10 had the right sign in 3, and was off by 0.45 eV (55%) on average. One reference was measured in supercritical CO₂, and one is our slope through two measured rates. No barrier of a metal precursor, or on a nitride, was checked. As a rough test of energies, one molecule's ligand exchanges in r²SCAN+rVV10 released this share of a whole cycle's measured heat, which includes the film's condensation: 72% for Al₂O₃. These checks, and any counts of repeated searches, are from calculations in our DFT code, another code. On our DFT code's structures for 81 cases, VASP's barriers and energies differed from that code's by a mean 0.016 eV in r²SCAN+rVV10 (1.4% of their mean size), by 0.009 eV or less in HSE06-D3(BJ) and RPBE (under 1%), and by 0.031 eV in rev-vdW-DF2 (3%). In the 38 quickest of 64 cases that were repeated whole, r²SCAN+rVV10's values differed by a median 0.013 eV (1%). But three of those searches ended with another path or site, and had values up to fourfold, or 1.5 eV, apart. RPBE has no dispersion term, so can put a state that dispersion binds, as it does a large adsorbed molecule, far too high. The methods' agreement is therefore also counted without it."}, {"for": ["Si(100)-(2×1), with one H on each dimer atom"], "about": "Plane-wave PAW DFT on slabs in VASP 6.6.1, with no zero-point terms. A learned potential proposed the structures, r²SCAN+rVV10 converged them, and any other method is a single point on those. This sort of step hasn't been checked against measurements. Where 17 of our saddles' energies from the gas were set against experiments, mostly for small molecules on silicon and metals, r²SCAN+rVV10 was off by 0.38 eV on average (70% of their mean size), and too low in 16. On the same structures the error was 0.30 eV (55%) in rev-vdW-DF2, 0.28 eV (51%) in RPBE. These checks, and any counts of repeated searches, are from calculations in our DFT code, another code. On our DFT code's structures for 81 cases, VASP's barriers and energies differed from that code's by a mean 0.016 eV in r²SCAN+rVV10 (1.4% of their mean size), by 0.009 eV or less in HSE06-D3(BJ) and RPBE (under 1%), and by 0.031 eV in rev-vdW-DF2 (3%). In the 38 quickest of 64 cases that were repeated whole, r²SCAN+rVV10's values differed by a median 0.013 eV (1%). But three of those searches ended with another path or site, and had values up to fourfold, or 1.5 eV, apart. RPBE has no dispersion term, so can put a state that dispersion binds, as it does a large adsorbed molecule, far too high. The methods' agreement is therefore also counted without it. A value “on a cluster” is a hybrid's on the slab, corrected to the named method on a cluster that is cut from it, and so isn't independent of that hybrid's."}, {"for": ["α-cristobalite SiO₂(101) with 4.9 single silanols per nm²", "β-Si₃N₄(0001) with 6.0 NH₂ and 6.0 NH per nm²"], "about": "Plane-wave PAW DFT on slabs in VASP 6.6.1, with no zero-point terms. A learned potential proposed the structures, r²SCAN+rVV10 converged them, and any other method is a single point on those. This sort of step missed our check against measurements. Against 4 measured apparent activation energies, of silanes with silica's OH and of water with Al–CH₃, with zero-point terms added, r²SCAN+rVV10 was off by 0.27 eV on average (31% of their mean size), and too low in 2. On the same structures the error was 0.26 eV (30%) in HSE06-D3(BJ), 0.28 eV (33%) in rev-vdW-DF2, 0.48 eV (56%) in RPBE. Of 5 differences over 0.3 eV between those cases, r²SCAN+rVV10 had the right sign in 3, and was off by 0.45 eV (55%) on average. One reference was measured in supercritical CO₂, and one is our slope through two measured rates. No barrier of a metal precursor, or on a nitride, was checked. As a rough test of energies, one molecule's ligand exchanges in r²SCAN+rVV10 released this share of a whole cycle's measured heat, which includes the film's condensation: 72% for Al₂O₃. These checks, and any counts of repeated searches, are from calculations in our DFT code, another code. On our DFT code's structures for 81 cases, VASP's barriers and energies differed from that code's by a mean 0.016 eV in r²SCAN+rVV10 (1.4% of their mean size), by 0.009 eV or less in HSE06-D3(BJ) and RPBE (under 1%), and by 0.031 eV in rev-vdW-DF2 (3%). In the 38 quickest of 64 cases that were repeated whole, r²SCAN+rVV10's values differed by a median 0.013 eV (1%). But three of those searches ended with another path or site, and had values up to fourfold, or 1.5 eV, apart. RPBE has no dispersion term, so can put a state that dispersion binds, as it does a large adsorbed molecule, far too high. The methods' agreement is therefore also counted without it. A value “on a cluster” is a hybrid's on the slab, corrected to the named method on a cluster that is cut from it, and so isn't independent of that hybrid's."}], "members": [{"member": "AlN(10-10), with one NH₂ on each top Al and one H on each top N", "note": "Its own record lists a doubt.", "r²SCAN+rVV10": 0.82, "HSE06-D3(BJ)": 0.91, "rev-vdW-DF2": 0.85, "RPBE": 1.06}, {"member": "Si(100)-(2×1), with one H on each dimer atom", "r²SCAN+rVV10": 1.15, "CCSD(T) on a cluster": 1.48, "HSE06-D3(BJ)": 1.18, "rev-vdW-DF2": 1.13, "RPBE": 1.38, "ωB97M-V on a cluster": 1.49}, {"member": "α-cristobalite SiO₂(101) with 4.9 single silanols per nm²", "r²SCAN+rVV10": 0.48, "CCSD(T) on a cluster": 0.57, "HSE06-D3(BJ)": 0.51, "rev-vdW-DF2": 0.49, "RPBE": 0.66, "ωB97M-V on a cluster": 0.54}, {"member": "β-Si₃N₄(0001) with 6.0 NH₂ and 6.0 NH per nm²", "note": "Its own record lists a doubt.", "r²SCAN+rVV10": 1.08, "CCSD(T) on a cluster": 1.21, "HSE06-D3(BJ)": 1.1, "rev-vdW-DF2": 1.05, "RPBE": 1.29, "ωB97M-V on a cluster": 1.18}], "agreement": {"margin": 0.03, "all methods but RPBE and CCSD(T) on a cluster and ωB97M-V on a cluster": {"on_each_member's_sign": {"agree": 4, "disagree": 0}, "on_each_pair's_order": {"agree": 6, "disagree": 0}}, "all methods": {"on_each_member's_sign": {"agree": 4, "disagree": 0}, "on_each_pair's_order": {"agree": 6, "disagree": 0}}, "HSE06-D3(BJ) against r²SCAN+rVV10": {"on_each_member's_sign": {"agree": 4, "disagree": 0}, "on_each_pair's_order": {"agree": 6, "disagree": 0}, "mean_difference": 0.0425, "mean_absolute_difference_as_percent_of_the_mean_size": 4.8, "mean_absolute_difference_in_changes_between_members_as_percent_of_their_mean_size": 9.3}, "rev-vdW-DF2 against r²SCAN+rVV10": {"on_each_member's_sign": {"agree": 4, "disagree": 0}, "on_each_pair's_order": {"agree": 6, "disagree": 0}, "mean_difference": -0.0025, "mean_absolute_difference_as_percent_of_the_mean_size": 2.5, "mean_absolute_difference_in_changes_between_members_as_percent_of_their_mean_size": 9.3}, "RPBE against r²SCAN+rVV10": {"on_each_member's_sign": {"agree": 4, "disagree": 0}, "on_each_pair's_order": {"agree": 6, "disagree": 0}, "mean_difference": 0.215, "mean_absolute_difference_as_percent_of_the_mean_size": 24.4, "mean_absolute_difference_in_changes_between_members_as_percent_of_their_mean_size": 8.8}, "CCSD(T) on a cluster against r²SCAN+rVV10": {"on_each_member's_sign": {"agree": 3, "disagree": 0}, "on_each_pair's_order": {"agree": 3, "disagree": 0}, "mean_difference": 0.183, "mean_absolute_difference_as_percent_of_the_mean_size": 20.3, "mean_absolute_difference_in_changes_between_members_as_percent_of_their_mean_size": 35.8}, "ωB97M-V on a cluster against r²SCAN+rVV10": {"on_each_member's_sign": {"agree": 3, "disagree": 0}, "on_each_pair's_order": {"agree": 3, "disagree": 0}, "mean_difference": 0.167, "mean_absolute_difference_as_percent_of_the_mean_size": 18.5, "mean_absolute_difference_in_changes_between_members_as_percent_of_their_mean_size": 41.8}}}, {"quantity": "the saddle's energy from the gas, in eV", "methods_and_checks": [{"for": ["AlN(10-10), with one NH₂ on each top Al and one H on each top N"], "about": "Plane-wave PAW DFT on slabs in VASP 6.6.1, with no zero-point terms. A learned potential proposed the structures, r²SCAN+rVV10 converged them, and any other method is a single point on those. This sort of step missed our check against measurements. Against 4 measured apparent activation energies, of silanes with silica's OH and of water with Al–CH₃, with zero-point terms added, r²SCAN+rVV10 was off by 0.27 eV on average (31% of their mean size), and too low in 2. On the same structures the error was 0.26 eV (30%) in HSE06-D3(BJ), 0.28 eV (33%) in rev-vdW-DF2, 0.48 eV (56%) in RPBE. Of 5 differences over 0.3 eV between those cases, r²SCAN+rVV10 had the right sign in 3, and was off by 0.45 eV (55%) on average. One reference was measured in supercritical CO₂, and one is our slope through two measured rates. No barrier of a metal precursor, or on a nitride, was checked. As a rough test of energies, one molecule's ligand exchanges in r²SCAN+rVV10 released this share of a whole cycle's measured heat, which includes the film's condensation: 72% for Al₂O₃. These checks, and any counts of repeated searches, are from calculations in our DFT code, another code. On our DFT code's structures for 81 cases, VASP's barriers and energies differed from that code's by a mean 0.016 eV in r²SCAN+rVV10 (1.4% of their mean size), by 0.009 eV or less in HSE06-D3(BJ) and RPBE (under 1%), and by 0.031 eV in rev-vdW-DF2 (3%). In the 38 quickest of 64 cases that were repeated whole, r²SCAN+rVV10's values differed by a median 0.013 eV (1%). But three of those searches ended with another path or site, and had values up to fourfold, or 1.5 eV, apart. RPBE has no dispersion term, so can put a state that dispersion binds, as it does a large adsorbed molecule, far too high. The methods' agreement is therefore also counted without it."}, {"for": ["Si(100)-(2×1), with one H on each dimer atom"], "about": "Plane-wave PAW DFT on slabs in VASP 6.6.1, with no zero-point terms. A learned potential proposed the structures, r²SCAN+rVV10 converged them, and any other method is a single point on those. This sort of step hasn't been checked against measurements. Where 17 of our saddles' energies from the gas were set against experiments, mostly for small molecules on silicon and metals, r²SCAN+rVV10 was off by 0.38 eV on average (70% of their mean size), and too low in 16. On the same structures the error was 0.30 eV (55%) in rev-vdW-DF2, 0.28 eV (51%) in RPBE. These checks, and any counts of repeated searches, are from calculations in our DFT code, another code. On our DFT code's structures for 81 cases, VASP's barriers and energies differed from that code's by a mean 0.016 eV in r²SCAN+rVV10 (1.4% of their mean size), by 0.009 eV or less in HSE06-D3(BJ) and RPBE (under 1%), and by 0.031 eV in rev-vdW-DF2 (3%). In the 38 quickest of 64 cases that were repeated whole, r²SCAN+rVV10's values differed by a median 0.013 eV (1%). But three of those searches ended with another path or site, and had values up to fourfold, or 1.5 eV, apart. RPBE has no dispersion term, so can put a state that dispersion binds, as it does a large adsorbed molecule, far too high. The methods' agreement is therefore also counted without it. A value “on a cluster” is a hybrid's on the slab, corrected to the named method on a cluster that is cut from it, and so isn't independent of that hybrid's."}, {"for": ["α-cristobalite SiO₂(101) with 4.9 single silanols per nm²", "β-Si₃N₄(0001) with 6.0 NH₂ and 6.0 NH per nm²"], "about": "Plane-wave PAW DFT on slabs in VASP 6.6.1, with no zero-point terms. A learned potential proposed the structures, r²SCAN+rVV10 converged them, and any other method is a single point on those. This sort of step missed our check against measurements. Against 4 measured apparent activation energies, of silanes with silica's OH and of water with Al–CH₃, with zero-point terms added, r²SCAN+rVV10 was off by 0.27 eV on average (31% of their mean size), and too low in 2. On the same structures the error was 0.26 eV (30%) in HSE06-D3(BJ), 0.28 eV (33%) in rev-vdW-DF2, 0.48 eV (56%) in RPBE. Of 5 differences over 0.3 eV between those cases, r²SCAN+rVV10 had the right sign in 3, and was off by 0.45 eV (55%) on average. One reference was measured in supercritical CO₂, and one is our slope through two measured rates. No barrier of a metal precursor, or on a nitride, was checked. As a rough test of energies, one molecule's ligand exchanges in r²SCAN+rVV10 released this share of a whole cycle's measured heat, which includes the film's condensation: 72% for Al₂O₃. These checks, and any counts of repeated searches, are from calculations in our DFT code, another code. On our DFT code's structures for 81 cases, VASP's barriers and energies differed from that code's by a mean 0.016 eV in r²SCAN+rVV10 (1.4% of their mean size), by 0.009 eV or less in HSE06-D3(BJ) and RPBE (under 1%), and by 0.031 eV in rev-vdW-DF2 (3%). In the 38 quickest of 64 cases that were repeated whole, r²SCAN+rVV10's values differed by a median 0.013 eV (1%). But three of those searches ended with another path or site, and had values up to fourfold, or 1.5 eV, apart. RPBE has no dispersion term, so can put a state that dispersion binds, as it does a large adsorbed molecule, far too high. The methods' agreement is therefore also counted without it. A value “on a cluster” is a hybrid's on the slab, corrected to the named method on a cluster that is cut from it, and so isn't independent of that hybrid's."}], "members": [{"member": "AlN(10-10), with one NH₂ on each top Al and one H on each top N", "note": "Its own record lists a doubt.", "r²SCAN+rVV10": -0.19, "HSE06-D3(BJ)": -0.22, "rev-vdW-DF2": -0.05, "RPBE": 1.06}, {"member": "Si(100)-(2×1), with one H on each dimer atom", "r²SCAN+rVV10": 0.69, "CCSD(T) on a cluster": 0.96, "HSE06-D3(BJ)": 0.61, "rev-vdW-DF2": 0.64, "RPBE": 1.38, "ωB97M-V on a cluster": 0.93}, {"member": "α-cristobalite SiO₂(101) with 4.9 single silanols per nm²", "r²SCAN+rVV10": -0.41, "CCSD(T) on a cluster": -0.34, "HSE06-D3(BJ)": -0.45, "rev-vdW-DF2": -0.36, "RPBE": 0.53, "ωB97M-V on a cluster": -0.38}, {"member": "β-Si₃N₄(0001) with 6.0 NH₂ and 6.0 NH per nm²", "note": "Its own record lists a doubt.", "r²SCAN+rVV10": 0.23, "CCSD(T) on a cluster": 0.37, "HSE06-D3(BJ)": 0.18, "rev-vdW-DF2": 0.3, "RPBE": 1.28, "ωB97M-V on a cluster": 0.3}], "agreement": {"margin": 0.03, "all methods but RPBE and CCSD(T) on a cluster and ωB97M-V on a cluster": {"on_each_member's_sign": {"agree": 4, "disagree": 0}, "on_each_pair's_order": {"agree": 6, "disagree": 0}}, "all methods": {"on_each_member's_sign": {"agree": 2, "disagree": 2}, "on_each_pair's_order": {"agree": 6, "disagree": 0}}, "HSE06-D3(BJ) against r²SCAN+rVV10": {"on_each_member's_sign": {"agree": 4, "disagree": 0}, "on_each_pair's_order": {"agree": 6, "disagree": 0}, "mean_difference": -0.05, "mean_absolute_difference_as_percent_of_the_mean_size": 13.2, "mean_absolute_difference_in_changes_between_members_as_percent_of_their_mean_size": 4.3}, "rev-vdW-DF2 against r²SCAN+rVV10": {"on_each_member's_sign": {"agree": 4, "disagree": 0}, "on_each_pair's_order": {"agree": 6, "disagree": 0}, "mean_difference": 0.0525, "mean_absolute_difference_as_percent_of_the_mean_size": 20.4, "mean_absolute_difference_in_changes_between_members_as_percent_of_their_mean_size": 15.9}, "RPBE against r²SCAN+rVV10": {"on_each_member's_sign": {"agree": 2, "disagree": 2}, "on_each_pair's_order": {"agree": 6, "disagree": 0}, "mean_difference": 0.982, "mean_absolute_difference_as_percent_of_the_mean_size": 258.6, "mean_absolute_difference_in_changes_between_members_as_percent_of_their_mean_size": 48.1}, "CCSD(T) on a cluster against r²SCAN+rVV10": {"on_each_member's_sign": {"agree": 3, "disagree": 0}, "on_each_pair's_order": {"agree": 3, "disagree": 0}, "mean_difference": 0.16, "mean_absolute_difference_as_percent_of_the_mean_size": 36.1, "mean_absolute_difference_in_changes_between_members_as_percent_of_their_mean_size": 18.2}, "ωB97M-V on a cluster against r²SCAN+rVV10": {"on_each_member's_sign": {"agree": 3, "disagree": 0}, "on_each_pair's_order": {"agree": 3, "disagree": 0}, "mean_difference": 0.113, "mean_absolute_difference_as_percent_of_the_mean_size": 25.6, "mean_absolute_difference_in_changes_between_members_as_percent_of_their_mean_size": 19.1}}}, {"quantity": "the adsorption energy, in eV", "methods_and_checks": [{"for": ["AlN(10-10), with one NH₂ on each top Al and one H on each top N"], "about": "Plane-wave PAW DFT on slabs in VASP 6.6.1, with no zero-point terms. A learned potential proposed the structures, r²SCAN+rVV10 converged them, and any other method is a single point on those. This sort of step missed our check against measurements. Against 4 measured apparent activation energies, of silanes with silica's OH and of water with Al–CH₃, with zero-point terms added, r²SCAN+rVV10 was off by 0.27 eV on average (31% of their mean size), and too low in 2. On the same structures the error was 0.26 eV (30%) in HSE06-D3(BJ), 0.28 eV (33%) in rev-vdW-DF2, 0.48 eV (56%) in RPBE. Of 5 differences over 0.3 eV between those cases, r²SCAN+rVV10 had the right sign in 3, and was off by 0.45 eV (55%) on average. One reference was measured in supercritical CO₂, and one is our slope through two measured rates. No barrier of a metal precursor, or on a nitride, was checked. As a rough test of energies, one molecule's ligand exchanges in r²SCAN+rVV10 released this share of a whole cycle's measured heat, which includes the film's condensation: 72% for Al₂O₃. These checks, and any counts of repeated searches, are from calculations in our DFT code, another code. On our DFT code's structures for 81 cases, VASP's barriers and energies differed from that code's by a mean 0.016 eV in r²SCAN+rVV10 (1.4% of their mean size), by 0.009 eV or less in HSE06-D3(BJ) and RPBE (under 1%), and by 0.031 eV in rev-vdW-DF2 (3%). In the 38 quickest of 64 cases that were repeated whole, r²SCAN+rVV10's values differed by a median 0.013 eV (1%). But three of those searches ended with another path or site, and had values up to fourfold, or 1.5 eV, apart. RPBE has no dispersion term, so can put a state that dispersion binds, as it does a large adsorbed molecule, far too high. The methods' agreement is therefore also counted without it."}, {"for": ["Si(100)-(2×1), with one H on each dimer atom"], "about": "Plane-wave PAW DFT on slabs in VASP 6.6.1, with no zero-point terms. A learned potential proposed the structures, r²SCAN+rVV10 converged them, and any other method is a single point on those. This sort of step hasn't been checked against measurements. Where 17 of our saddles' energies from the gas were set against experiments, mostly for small molecules on silicon and metals, r²SCAN+rVV10 was off by 0.38 eV on average (70% of their mean size), and too low in 16. On the same structures the error was 0.30 eV (55%) in rev-vdW-DF2, 0.28 eV (51%) in RPBE. These checks, and any counts of repeated searches, are from calculations in our DFT code, another code. On our DFT code's structures for 81 cases, VASP's barriers and energies differed from that code's by a mean 0.016 eV in r²SCAN+rVV10 (1.4% of their mean size), by 0.009 eV or less in HSE06-D3(BJ) and RPBE (under 1%), and by 0.031 eV in rev-vdW-DF2 (3%). In the 38 quickest of 64 cases that were repeated whole, r²SCAN+rVV10's values differed by a median 0.013 eV (1%). But three of those searches ended with another path or site, and had values up to fourfold, or 1.5 eV, apart. RPBE has no dispersion term, so can put a state that dispersion binds, as it does a large adsorbed molecule, far too high. The methods' agreement is therefore also counted without it. A value “on a cluster” is a hybrid's on the slab, corrected to the named method on a cluster that is cut from it, and so isn't independent of that hybrid's."}, {"for": ["α-cristobalite SiO₂(101) with 4.9 single silanols per nm²", "β-Si₃N₄(0001) with 6.0 NH₂ and 6.0 NH per nm²"], "about": "Plane-wave PAW DFT on slabs in VASP 6.6.1, with no zero-point terms. A learned potential proposed the structures, r²SCAN+rVV10 converged them, and any other method is a single point on those. This sort of step missed our check against measurements. Against 4 measured apparent activation energies, of silanes with silica's OH and of water with Al–CH₃, with zero-point terms added, r²SCAN+rVV10 was off by 0.27 eV on average (31% of their mean size), and too low in 2. On the same structures the error was 0.26 eV (30%) in HSE06-D3(BJ), 0.28 eV (33%) in rev-vdW-DF2, 0.48 eV (56%) in RPBE. Of 5 differences over 0.3 eV between those cases, r²SCAN+rVV10 had the right sign in 3, and was off by 0.45 eV (55%) on average. One reference was measured in supercritical CO₂, and one is our slope through two measured rates. No barrier of a metal precursor, or on a nitride, was checked. As a rough test of energies, one molecule's ligand exchanges in r²SCAN+rVV10 released this share of a whole cycle's measured heat, which includes the film's condensation: 72% for Al₂O₃. These checks, and any counts of repeated searches, are from calculations in our DFT code, another code. On our DFT code's structures for 81 cases, VASP's barriers and energies differed from that code's by a mean 0.016 eV in r²SCAN+rVV10 (1.4% of their mean size), by 0.009 eV or less in HSE06-D3(BJ) and RPBE (under 1%), and by 0.031 eV in rev-vdW-DF2 (3%). In the 38 quickest of 64 cases that were repeated whole, r²SCAN+rVV10's values differed by a median 0.013 eV (1%). But three of those searches ended with another path or site, and had values up to fourfold, or 1.5 eV, apart. RPBE has no dispersion term, so can put a state that dispersion binds, as it does a large adsorbed molecule, far too high. The methods' agreement is therefore also counted without it. A value “on a cluster” is a hybrid's on the slab, corrected to the named method on a cluster that is cut from it, and so isn't independent of that hybrid's."}], "members": [{"member": "AlN(10-10), with one NH₂ on each top Al and one H on each top N", "note": "Its own record lists a doubt.", "r²SCAN+rVV10": -1.01, "HSE06-D3(BJ)": -1.14, "rev-vdW-DF2": -0.9, "RPBE": 0.0}, {"member": "Si(100)-(2×1), with one H on each dimer atom", "r²SCAN+rVV10": -0.45, "CCSD(T) on a cluster": -0.53, "HSE06-D3(BJ)": -0.58, "rev-vdW-DF2": -0.48, "RPBE": 0.28, "ωB97M-V on a cluster": -0.56}, {"member": "α-cristobalite SiO₂(101) with 4.9 single silanols per nm²", "r²SCAN+rVV10": -0.89, "CCSD(T) on a cluster": -0.91, "HSE06-D3(BJ)": -0.96, "rev-vdW-DF2": -0.84, "RPBE": -0.13, "ωB97M-V on a cluster": -0.91}, {"member": "β-Si₃N₄(0001) with 6.0 NH₂ and 6.0 NH per nm²", "note": "Its own record lists a doubt.", "r²SCAN+rVV10": -0.85, "CCSD(T) on a cluster": -0.84, "HSE06-D3(BJ)": -0.91, "rev-vdW-DF2": -0.75, "RPBE": -0.01, "ωB97M-V on a cluster": -0.89}], "agreement": {"margin": 0.03, "all methods but RPBE and CCSD(T) on a cluster and ωB97M-V on a cluster": {"on_each_member's_sign": {"agree": 4, "disagree": 0}, "on_each_pair's_order": {"agree": 6, "disagree": 0}}, "all methods": {"on_each_member's_sign": {"agree": 1, "disagree": 1, "too_close_to_tell": 2}, "on_each_pair's_order": {"agree": 3, "disagree": 1, "too_close_to_tell": 2}}, "HSE06-D3(BJ) against r²SCAN+rVV10": {"on_each_member's_sign": {"agree": 4, "disagree": 0}, "on_each_pair's_order": {"agree": 6, "disagree": 0}, "mean_difference": -0.0975, "mean_absolute_difference_as_percent_of_the_mean_size": 12.2, "mean_absolute_difference_in_changes_between_members_as_percent_of_their_mean_size": 15.7}, "rev-vdW-DF2 against r²SCAN+rVV10": {"on_each_member's_sign": {"agree": 4, "disagree": 0}, "on_each_pair's_order": {"agree": 6, "disagree": 0}, "mean_difference": 0.0575, "mean_absolute_difference_as_percent_of_the_mean_size": 9.1, "mean_absolute_difference_in_changes_between_members_as_percent_of_their_mean_size": 27.3}, "RPBE against r²SCAN+rVV10": {"on_each_member's_sign": {"agree": 1, "disagree": 1, "too_close_to_tell": 2}, "on_each_pair's_order": {"agree": 4, "disagree": 1, "too_close_to_tell": 1}, "mean_difference": 0.835, "mean_absolute_difference_as_percent_of_the_mean_size": 104.4, "mean_absolute_difference_in_changes_between_members_as_percent_of_their_mean_size": 53.5}, "CCSD(T) on a cluster against r²SCAN+rVV10": {"on_each_member's_sign": {"agree": 3, "disagree": 0}, "on_each_pair's_order": {"agree": 3, "disagree": 0}, "mean_difference": -0.03, "mean_absolute_difference_as_percent_of_the_mean_size": 5.0, "mean_absolute_difference_in_changes_between_members_as_percent_of_their_mean_size": 20.5}, "ωB97M-V on a cluster against r²SCAN+rVV10": {"on_each_member's_sign": {"agree": 3, "disagree": 0}, "on_each_pair's_order": {"agree": 2, "disagree": 0, "too_close_to_tell": 1}, "mean_difference": -0.0567, "mean_absolute_difference_as_percent_of_the_mean_size": 7.8, "mean_absolute_difference_in_changes_between_members_as_percent_of_their_mean_size": 20.5}}}, {"quantity": "the reaction energy, in eV", "methods_and_checks": [{"for": ["AlN(10-10), with one NH₂ on each top Al and one H on each top N"], "about": "Plane-wave PAW DFT on slabs in VASP 6.6.1, with no zero-point terms. A learned potential proposed the structures, r²SCAN+rVV10 converged them, and any other method is a single point on those. This sort of step missed our check against measurements. Against 4 measured apparent activation energies, of silanes with silica's OH and of water with Al–CH₃, with zero-point terms added, r²SCAN+rVV10 was off by 0.27 eV on average (31% of their mean size), and too low in 2. On the same structures the error was 0.26 eV (30%) in HSE06-D3(BJ), 0.28 eV (33%) in rev-vdW-DF2, 0.48 eV (56%) in RPBE. Of 5 differences over 0.3 eV between those cases, r²SCAN+rVV10 had the right sign in 3, and was off by 0.45 eV (55%) on average. One reference was measured in supercritical CO₂, and one is our slope through two measured rates. No barrier of a metal precursor, or on a nitride, was checked. As a rough test of energies, one molecule's ligand exchanges in r²SCAN+rVV10 released this share of a whole cycle's measured heat, which includes the film's condensation: 72% for Al₂O₃. These checks, and any counts of repeated searches, are from calculations in our DFT code, another code. On our DFT code's structures for 81 cases, VASP's barriers and energies differed from that code's by a mean 0.016 eV in r²SCAN+rVV10 (1.4% of their mean size), by 0.009 eV or less in HSE06-D3(BJ) and RPBE (under 1%), and by 0.031 eV in rev-vdW-DF2 (3%). In the 38 quickest of 64 cases that were repeated whole, r²SCAN+rVV10's values differed by a median 0.013 eV (1%). But three of those searches ended with another path or site, and had values up to fourfold, or 1.5 eV, apart. RPBE has no dispersion term, so can put a state that dispersion binds, as it does a large adsorbed molecule, far too high. The methods' agreement is therefore also counted without it."}, {"for": ["Si(100)-(2×1), with one H on each dimer atom"], "about": "Plane-wave PAW DFT on slabs in VASP 6.6.1, with no zero-point terms. A learned potential proposed the structures, r²SCAN+rVV10 converged them, and any other method is a single point on those. This sort of step hasn't been checked against measurements. Where 17 of our saddles' energies from the gas were set against experiments, mostly for small molecules on silicon and metals, r²SCAN+rVV10 was off by 0.38 eV on average (70% of their mean size), and too low in 16. On the same structures the error was 0.30 eV (55%) in rev-vdW-DF2, 0.28 eV (51%) in RPBE. These checks, and any counts of repeated searches, are from calculations in our DFT code, another code. On our DFT code's structures for 81 cases, VASP's barriers and energies differed from that code's by a mean 0.016 eV in r²SCAN+rVV10 (1.4% of their mean size), by 0.009 eV or less in HSE06-D3(BJ) and RPBE (under 1%), and by 0.031 eV in rev-vdW-DF2 (3%). In the 38 quickest of 64 cases that were repeated whole, r²SCAN+rVV10's values differed by a median 0.013 eV (1%). But three of those searches ended with another path or site, and had values up to fourfold, or 1.5 eV, apart. RPBE has no dispersion term, so can put a state that dispersion binds, as it does a large adsorbed molecule, far too high. The methods' agreement is therefore also counted without it. A value “on a cluster” is a hybrid's on the slab, corrected to the named method on a cluster that is cut from it, and so isn't independent of that hybrid's."}, {"for": ["α-cristobalite SiO₂(101) with 4.9 single silanols per nm²", "β-Si₃N₄(0001) with 6.0 NH₂ and 6.0 NH per nm²"], "about": "Plane-wave PAW DFT on slabs in VASP 6.6.1, with no zero-point terms. A learned potential proposed the structures, r²SCAN+rVV10 converged them, and any other method is a single point on those. This sort of step missed our check against measurements. Against 4 measured apparent activation energies, of silanes with silica's OH and of water with Al–CH₃, with zero-point terms added, r²SCAN+rVV10 was off by 0.27 eV on average (31% of their mean size), and too low in 2. On the same structures the error was 0.26 eV (30%) in HSE06-D3(BJ), 0.28 eV (33%) in rev-vdW-DF2, 0.48 eV (56%) in RPBE. Of 5 differences over 0.3 eV between those cases, r²SCAN+rVV10 had the right sign in 3, and was off by 0.45 eV (55%) on average. One reference was measured in supercritical CO₂, and one is our slope through two measured rates. No barrier of a metal precursor, or on a nitride, was checked. As a rough test of energies, one molecule's ligand exchanges in r²SCAN+rVV10 released this share of a whole cycle's measured heat, which includes the film's condensation: 72% for Al₂O₃. These checks, and any counts of repeated searches, are from calculations in our DFT code, another code. On our DFT code's structures for 81 cases, VASP's barriers and energies differed from that code's by a mean 0.016 eV in r²SCAN+rVV10 (1.4% of their mean size), by 0.009 eV or less in HSE06-D3(BJ) and RPBE (under 1%), and by 0.031 eV in rev-vdW-DF2 (3%). In the 38 quickest of 64 cases that were repeated whole, r²SCAN+rVV10's values differed by a median 0.013 eV (1%). But three of those searches ended with another path or site, and had values up to fourfold, or 1.5 eV, apart. RPBE has no dispersion term, so can put a state that dispersion binds, as it does a large adsorbed molecule, far too high. The methods' agreement is therefore also counted without it. A value “on a cluster” is a hybrid's on the slab, corrected to the named method on a cluster that is cut from it, and so isn't independent of that hybrid's."}], "members": [{"member": "AlN(10-10), with one NH₂ on each top Al and one H on each top N", "note": "Its own record lists a doubt.", "r²SCAN+rVV10": -1.82, "HSE06-D3(BJ)": -1.93, "rev-vdW-DF2": -1.72, "RPBE": -0.75}, {"member": "Si(100)-(2×1), with one H on each dimer atom", "r²SCAN+rVV10": -0.66, "HSE06-D3(BJ)": -0.78, "rev-vdW-DF2": -0.72, "RPBE": 0.02}, {"member": "α-cristobalite SiO₂(101) with 4.9 single silanols per nm²", "r²SCAN+rVV10": -2.2, "CCSD(T) on a cluster": -2.26, "HSE06-D3(BJ)": -2.16, "rev-vdW-DF2": -2.11, "RPBE": -1.33, "ωB97M-V on a cluster": -2.22}, {"member": "β-Si₃N₄(0001) with 6.0 NH₂ and 6.0 NH per nm²", "note": "Its own record lists a doubt. In RPBE another of its products lies lower.", "r²SCAN+rVV10": -1.2, "HSE06-D3(BJ)": -1.17, "rev-vdW-DF2": -1.12, "RPBE": -0.17}], "agreement": {"margin": 0.03, "all methods but RPBE and CCSD(T) on a cluster and ωB97M-V on a cluster": {"on_each_member's_sign": {"agree": 4, "disagree": 0}, "on_each_pair's_order": {"agree": 6, "disagree": 0}}, "all methods": {"on_each_member's_sign": {"agree": 3, "disagree": 0, "too_close_to_tell": 1}, "on_each_pair's_order": {"agree": 6, "disagree": 0}}, "HSE06-D3(BJ) against r²SCAN+rVV10": {"on_each_member's_sign": {"agree": 4, "disagree": 0}, "on_each_pair's_order": {"agree": 6, "disagree": 0}, "mean_difference": -0.04, "mean_absolute_difference_as_percent_of_the_mean_size": 5.1, "mean_absolute_difference_in_changes_between_members_as_percent_of_their_mean_size": 11.8}, "rev-vdW-DF2 against r²SCAN+rVV10": {"on_each_member's_sign": {"agree": 4, "disagree": 0}, "on_each_pair's_order": {"agree": 6, "disagree": 0}, "mean_difference": 0.0525, "mean_absolute_difference_as_percent_of_the_mean_size": 5.6, "mean_absolute_difference_in_changes_between_members_as_percent_of_their_mean_size": 9.4}, "RPBE against r²SCAN+rVV10": {"on_each_member's_sign": {"agree": 3, "disagree": 0, "too_close_to_tell": 1}, "on_each_pair's_order": {"agree": 6, "disagree": 0}, "mean_difference": 0.913, "mean_absolute_difference_as_percent_of_the_mean_size": 62.1, "mean_absolute_difference_in_changes_between_members_as_percent_of_their_mean_size": 25.4}}}]}